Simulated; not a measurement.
{"formula": "Li2Ta2O3F6", "space_group": "P3_121", "property": "effective masses", "method": {"name": "r²SCAN without spin–orbit coupling or phonons, as the bare bands' conductivity masses, averaged over each edge's carriers at 300 K", "program": "The DFT code and BoltzTraP2 26.3.1", "known_error": "In our tests against HSE06 with spin–orbit coupling, r²SCAN's mean masses were 8% off for the electrons of 12 semiconductors and 13% off for the holes of nine, which were mostly too light."}, "notes": ["A carrier's mass is the harmonic mean over directions.", "The distance to the next band is the least at one k-point, among the states within 0.1 eV of the edge.", "Spin–orbit coupling on its heavy atoms can change the masses markedly.", "Values are capped at 50 mₑ. A heavier mass is only rough, and the interpolation's noise can make it far too light.", "Coordinates of k are in the reciprocal axes of the conventional cell.", "The remaining notes are on the crystal's structure and ground state.", "In a wide-gap oxide of Ti, V, Nb, Ta, Mo or W, the gap in r²SCAN is typically 0 to 15% below the measured edge of absorption, by our tests.", "With spin–orbit coupling a gap in r²SCAN is usually too narrow, so it needn't be nearer the real one than the gap without."], "caution": "The crystal's structure or ground state is in some doubt; see the notes after the results.", "values": {"electron_mass_mₑ": 2.4, "electron_masses_by_direction_mₑ": {"in the ab plane": 1.6, "along c": "over 50"}, "electron_density_of_states_mass_mₑ": 8.8, "effective_density_of_conduction_states_at_300_K_per_cm3": 6.6e+20, "conduction_bottom_at": "near k = (0.03, 0, 0.08)", "distance_to_the_next_conduction_band_eV": 0.0, "hole_mass_mₑ": 2.3, "hole_masses_by_direction_mₑ": {"in the ab plane": 1.6, "along c": "over 50"}, "hole_density_of_states_mass_mₑ": 4.0, "effective_density_of_valence_states_at_300_K_per_cm3": 2e+20, "valence_top_at": "near k = (0.03, 0, 0.08)", "distance_to_the_next_valence_band_eV": 0.0}, "structure": {"cell": {"a": 5.61, "c": 20.904}, "sites": [["Li", "6c", 0.0057, 0.4541, 0.5238], ["Ta", "6c", 0.1168, 0.332, 0.3796], ["O", "3a", 0.9133, 0, "1/3"], ["O", "6c", 0.0728, 0.5745, 0.9921], ["F", "6c", 0.1234, 0.8338, 0.2362], ["F", "6c", 0.1682, 0.3574, 0.8833], ["F", "6c", 0.2872, 0.6371, 0.4436]], "relaxed_in": "r²SCAN", "starting_structure": "a calculated one from the Materials Project"}, "ground_state": {"method": "r²SCAN", "program": "dft", "energy_above_hull_meV_per_atom": 0, "magnetic_order": "none"}, "notes_on_the_results": {"notes": ["Electrons, whose edge lies at a point near k = (0.03, 0, 0.08): 1.60 mₑ in the ab plane and over 120 along c, with a harmonic mean of 2.38. Their density-of-states mass, with all bands and valleys, is 8.80 mₑ. At the edge's own wavevector, the next band lies 0.02 eV higher. Among the states within 0.1 eV of the edge, that vertical distance falls to zero.", "Holes, whose edge lies at a point near k = (0.03, 0, 0.08): 1.55 mₑ in the ab plane and 2300 along c, with a harmonic mean of 2.32. Their density-of-states mass, with all bands and valleys, is 3.98 mₑ. Three bands meet at the edge, to within 5 meV.", "The remaining notes are on the crystal's structure and ground state.", "The ground state's band edges weren't searched for again with spin–orbit coupling, so its gap with that may be too wide."]}, "run_times": {"this_property": ["r²SCAN single point with band energies, 6 runs (39 atoms, 36 k-points): from 17 s (bands at 19 k-points) to 3.1 min (bands at 320 k-points) on 16 vCPUs (AMD EPYC), summing to 9.5 min.", "r²SCAN single point with band energies (39 atoms, 36 k-points, bands at 2 k-points): 24 s on 4 vCPUs (AMD EPYC).", "BoltzTraP2, band interpolation and Boltzmann transport (39 atoms, 18 bands, 406 irreducible k-points): 14 s on 4 vCPUs (Intel Xeon).", "Together these used 2.6 vCPU-hours."]}}